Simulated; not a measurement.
{"formula": "C16H26Cl2N4O4Pt", "space_group": "P-1", "property": "relaxed structure and formation energy", "method": {"name": "r²SCAN+rVV10", "program": "dft", "known_error": "On molecular and organic crystals with hydrogen in our tests, none with a Hubbard U, it put 14 formation energies 0.1 eV per atom below their measured enthalpies, and made volumes 5% too small, on average. Its competing phases and elements may have used any of our builds. Put on one zero, their energies agreed within 0.13 meV per atom in nine of ten, but about one magnetic run in fifty ended in another state."}, "notes": ["The values with spin–orbit coupling rest on a further run, with no atom moved. All the others leave it out.", "The hull is built from a list of measured and predicted phases of these elements, in the same method. Most of those were relaxed by a learned potential and then loosely by DFT, which in a few left the potential's cell as it was.", "In our tests the cohesive energies of 22 transition metals missed by 0.4 eV per atom on average, and a compound carries its elements' errors in proportion.", "The formation energy leaves out zero-point energy, which matters with so much hydrogen.", "The cohesive energy is relative to free atoms, and not to free molecules.", "An organic compound can lie far above the hull and still keep, since its bonds change only over high barriers.", "The groups are judged by their atoms' distances, and leave out bonds to metals.", "A label such as N1 counts that element's sites, in the structure's order.", "The formation energy is relative to N₂ molecules, H₂ molecules, fcc Pt, graphite, O₂ molecules and Cl₂ molecules.", "Our list of phases has no other structure of this formula, so none was compared."], "caution": "Some of these results are doubtful; see the notes after them.", "structure": {"cell": {"a": 7.626, "b": 8.04, "c": 9.47, "alpha": 65.75, "beta": 86.67, "gamma": 65.4}, "sites": [["N", "2i", 0.012, 0.2666, 0.9135], ["N", "2i", 0.2856, 0.8062, 0.0646], ["H", "2i", -0.0029, 0.3947, 0.4043], ["H", "2i", 0.0486, 0.3579, 0.1639], ["H", "2i", 0.1744, 0.1492, 0.4477], ["H", "2i", 0.2353, 0.5072, 0.4361], ["H", "2i", 0.2861, 0.1387, 0.9526], ["H", "2i", 0.2584, 0.2912, 0.6017], ["H", "2i", 0.2518, 0.7076, 0.6188], ["H", "2i", 0.3032, 0.2599, 0.2028], ["H", "2i", 0.3771, 0.4807, 0.882], ["H", "2i", 0.4172, 0.8312, 0.4137], ["H", "2i", 0.4448, 0.4921, 0.6156], ["H", "2i", 0.4526, 0.6742, 0.84], ["H", "2i", 0.4689, 0.8815, 0.565], ["Pt", "1a", 0, 0, 0], ["C", "2i", 0.1476, 0.3081, 0.3931], ["C", "2i", 0.1533, 0.5734, 0.1397], ["C", "2i", 0.1653, 0.366, 0.2182], ["C", "2i", 0.2823, 0.344, 0.479], ["C", "2i", 0.3241, 0.6132, 0.1278], ["C", "2i", 0.4105, 0.6226, 0.6407], ["C", "2i", 0.4723, 0.5463, 0.8156], ["C", "2i", 0.5014, 0.241, 0.4694], ["O", "2i", 0.1826, 0.2824, 0.9028], ["O", "2i", 0.4098, 0.8789, 0.0408], ["Cl", "2i", 0.0181, 0.0072, 0.7513]], "relaxed_in": "r²SCAN+rVV10", "before_relaxation": {"source": "a measured one from the Crystallography Open Database", "space_group": "P-1", "cell": {"a": 7.67, "b": 8.23, "c": 9.682, "alpha": 65.14, "beta": 86.18, "gamma": 65.12}, "sites": [["N", "2i", 0.0122, 0.2606, 0.9107], ["N", "2i", 0.2814, 0.8104, 0.0629], ["H", "2i", 0.012, 0.398, 0.394], ["H", "2i", 0.065, 0.374, 0.171], ["H", "2i", 0.185, 0.16, 0.449], ["H", "2i", 0.235, 0.506, 0.438], ["H", "2i", 0.261, 0.17, 0.901], ["H", "2i", 0.274, 0.282, 0.592], ["H", "2i", 0.274, 0.698, 0.623], ["H", "2i", 0.289, 0.285, 0.203], ["H", "2i", 0.395, 0.483, 0.874], ["H", "2i", 0.441, 0.803, 0.427], ["H", "2i", 0.443, 0.516, 0.624], ["H", "2i", 0.447, 0.653, 0.843], ["H", "2i", 0.484, 0.855, 0.569], ["Pt", "1a", 0, 0, 0], ["C", "2i", 0.1502, 0.3139, 0.3894], ["C", "2i", 0.1511, 0.5818, 0.1417], ["C", "2i", 0.1638, 0.376, 0.2198], ["C", "2i", 0.2826, 0.3465, 0.4722], ["C", "2i", 0.3209, 0.6216, 0.1278], ["C", "2i", 0.4153, 0.6199, 0.6446], ["C", "2i", 0.4745, 0.5379, 0.8154], ["C", "2i", 0.4982, 0.2463, 0.4619], ["O", "2i", 0.183, 0.2747, 0.9023], ["O", "2i", 0.4082, 0.882, 0.0359], ["Cl", "2i", 0.0153, 0.0028, 0.7603]]}}, "values": {"formation_energy_eV_per_atom": -0.189, "energy_above_hull_meV_per_atom": 294, "cohesive_energy_eV_per_atom": 4.4, "band_gap_eV": 1.91, "gap_is_direct": false, "least_direct_gap_eV": 1.94, "density_g_per_cm3": 2.1, "volume_Å3_per_atom": 9.0, "magnetic_order": "none", "formation_energy_with_spin_orbit_eV_per_atom": -0.189, "band_gap_with_spin_orbit_eV": 1.94, "least_direct_gap_with_spin_orbit_eV": 1.97, "covalent_groups_of_non_metals_per_formula_unit": {"C8H13N2O2": 2}, "dimensions_of_bonding": 0, "is_polar": false, "nearest_neighbours_Å": {"H–O": 1.01, "H–C": 1.09, "N–O": 1.27, "N–C": 1.3, "N–Pt": 2.0, "Pt–Cl": 2.33}, "neighbours": {"N1 and N2": "1 C at 1.30 to 1.32 Å, 1 O at 1.27 to 1.35 Å (C–N–O 121 to 126°) and 1 Pt at 2.00 to 2.02 Å", "H1, H2, H3, H4, H6, H7, H8, H9, H10, H11, H12 and H13": "1 C at 1.09 to 1.10 Å", "H5": "1 O at 1.01 Å, facing 1 O at 1.72 Å (O–H···O 165°)", "Pt": "4 N (2 at 2.00 and 2 at 2.02 Å) and 2 Cl at 2.33 Å [PtN₄Cl₂ octahedron, angles 79 to 101°]", "C1, C3, C4, C6, C7 and C8": "2 H at 1.09 to 1.10 Å (106 to 108° apart) and 2 C at 1.48 to 1.54 Å (C–C–C 110 to 116°)", "C2 and C5": "1 N at 1.30 to 1.32 Å and 2 C at 1.45 to 1.49 Å", "O1": "1 H at 1.01 Å and 1 N at 1.35 Å", "O2": "1 N at 1.27 Å", "Cl": "1 Pt at 2.33 Å"}, "lowest_mixture_of_other_formulas": [{"formula": "C", "share_of_atoms": 0.283}, {"formula": "NH3·H2O", "space_group": "Pbca", "share_of_atoms": 0.264, "formation_energy_eV_per_atom": -0.675}, {"formula": "NH4Cl", "space_group": "P-43m", "share_of_atoms": 0.226, "formation_energy_eV_per_atom": -0.706, "structure_is_from": "the Materials Project"}, {"formula": "H2O", "space_group": "R-3", "share_of_atoms": 0.113, "formation_energy_eV_per_atom": -1.067, "structure_is_from": "the Materials Project"}, {"formula": "CH4", "space_group": "I-43m", "share_of_atoms": 0.094, "formation_energy_eV_per_atom": -0.258, "structure_is_from": "the Materials Project"}, {"formula": "Pt", "share_of_atoms": 0.019}], "energy_above_that_mixture_meV_per_atom": 294}, "measured": ["Measured at an unlisted temperature: a = 7.670 Å, b = 8.230 Å, c = 9.682 Å, α = 65.14°, β = 86.18° and γ = 65.12° (Inorganic Chemistry, 2000; COD 4300049). The relaxed volume is 4.3% smaller. In the measured cell, the relaxed fractional coordinates put every atom but H within 0.09 Å of its measured place, and every H within 0.47 Å. A measured place of H is often rough, above all where it was found with X-rays, which hardly see H and put it too near the atom that it is bonded to."], "notes_on_the_results": {"notes": ["DFT reaches this structure both by itself and after a learned potential has taken the relaxation's first steps. No distortion of lower symmetry was looked for, except any that an order of spins or orbitals brings, so the crystal may be unstable against one.", "The strongest bonds, judged by their lengths, form separate PtC₁₆O₄N₄H₂₆Cl₂ groups, and the shortest contact between those is H–H at 2.03 Å. Between atoms other than H it is O–O at 2.67 Å.", "No moments survive from a start with parallel spins.", "The band gap is indirect, from the zone-boundary point k = (0, 0, 0.5) to Γ. The least direct gap lies at Γ. Here k is in the reciprocal axes of the conventional cell.", "In our tests on crystals of molecules, so narrow a gap in r²SCAN+rVV10 was typically 25 to 40% narrower than HSE06's."]}, "run_times": {"relaxation_and_ground_state": ["The learned potential PET-MAD, first guess at the structure, which DFT may not use (53 atoms): 41 s on 4 vCPUs (AMD EPYC).", "r²SCAN+rVV10 single point, 3 runs (53 atoms): from 9 s (18 k-points) to 12 s (3×3×3 k-mesh, spin-polarised) on 16 vCPUs (AMD EPYC), summing to 33 s.", "r²SCAN+rVV10 relaxation, 3 runs (53 atoms): from 22 s (80 k-points, 2 steps) to 30 s (18 k-points, 9 steps) on 16 vCPUs (AMD EPYC), summing to 80 s.", "r²SCAN+rVV10 single point with band energies, 2 runs (53 atoms, 3×3×3 k-mesh): 13 s (bands at 37 k-points) and 22 s (bands at 106 k-points) on 16 vCPUs (AMD EPYC).", "r²SCAN+rVV10+SOC single point with band energies (53 atoms, 18 k-points, bands at 13 k-points): 17 s on 16 vCPUs (AMD EPYC).", "Together these used 47 vCPU-minutes."]}}